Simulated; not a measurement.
{"formula": "BaLaPd2", "space_group": "P2_1/m", "property": "electric field gradients and quadrupole couplings", "method": {"name": "r²SCAN", "program": "our DFT code", "known_error": "In our tests on 74 crystals, 83 quadrupole couplings of various elements lay typically 10% from the measured ones, and within 25% four times in five, though small ones can be far off."}, "notes": ["The gradients are for atoms at rest. Vzz is the tensor's principal value of largest size. A coupling is the size of eQVzz/h, for the isotope's tabulated quadrupole moment Q (Stone, IAEA, INDC(NDS)-0833, 2021). A site's number counts its element's sites in the structure's order."], "caution": "Some of these results are doubtful; see the notes after them.", "structure": {"cell": {"a": 6.105, "b": 4.649, "c": 8.414, "beta": 109.17}, "sites": [["Ba", "2e", 0.2315, 0.25, 0.4308], ["La", "2e", 0.2279, 0.25, 0.9354], ["Pd", "2e", 0.6484, 0.25, 0.2504], ["Pd", "2e", 0.678, 0.25, 0.8269]], "relaxed_in": "r²SCAN", "starting_structure": "a guess, made by putting other elements into another crystal's structure, and relaxing or resizing it with learned potentials"}, "values": {"sites": {"Ba": {"Vzz_1e21_V_per_m2": -6.43, "asymmetry": 0.51, "isotope": "137Ba", "quadrupole_coupling_size_MHz": 36.7, "highest_NQR_line_MHz": 19.1}, "La": {"Vzz_1e21_V_per_m2": 4.52, "asymmetry": 0.48, "Vzz_axis": "at 52° to its shortest bond (to Pd)", "isotope": "139La", "quadrupole_coupling_size_MHz": 22.5, "highest_NQR_line_MHz": 4.71}, "Pd1": {"Vzz_1e21_V_per_m2": 4.38, "asymmetry": 0.55, "isotope": "105Pd", "quadrupole_coupling_size_MHz": 69.8, "highest_NQR_line_MHz": 19.9}, "Pd2": {"Vzz_1e21_V_per_m2": 3.65, "asymmetry": 0.26, "isotope": "105Pd", "quadrupole_coupling_size_MHz": 58.3, "highest_NQR_line_MHz": 17.3}}}, "ground_state": {"method": "r²SCAN", "program": "our DFT code", "energy_above_hull_meV_per_atom": 0, "magnetic_order": "none"}, "notes_on_the_results": {"notes": ["The gradient at Pd1 and Pd2 is what is left of large parts that cancel. In our repeats of gradients over 0.3 × 10²¹ V/m² that passed our other checks, our DFT code's and VASP's sizes differed by over a quarter at 3 of 36 sites of Pd and 12 of 55 of Pt.", "At Ba, Pd1 and Pd2, a coarser mesh of k-points may change the gradient by up to a quarter, or by 0.04 × 10²¹ V/m² where it is small.", "The remaining notes are on the crystal's structure and ground state.", "Learned potentials relaxed some other structures of this formula and put them higher, and DFT didn't calculate them, so one may still be lower."]}, "run_times": {"this_property": ["Our DFT code, r²SCAN single point with electric field gradients, 2 runs (8 atoms): 29 s (880 k-points) and 37 s (1,800 k-points) on 16 vCPUs (AMD EPYC)."]}}